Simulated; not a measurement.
{"material": "amorphous Lu₀.₆Sr₀.₄O₀.₇₉N₀.₃₄ on GaN", "family": "amorphous insulators on GaN and silicon carbide", "design": {"channel": "GaN", "host": "Lu", "guest": "Sr", "share": 0.4, "nitrogen": 0.3}, "what": "one cell of amorphous Lu₀.₆Sr₀.₄O₀.₇₉N₀.₃₄", "formula": "Lu28Sr19N16O37", "method": "Quenched from the melt with the learned potential PET-MAD, which also gave the vibrations, and relaxed with its cell in r²SCAN (our DFT code). The gap with vibrations is from one snapshot, so its difference from the gap at rest is noisy. A gap is at Γ. It passes over one filled level for every 20 anions, and up to as many empty ones that are spread over fewer than ten atoms. The optical permittivity is from r²SCAN in VASP.", "check_against_measurements": {"summary": "Barriers for holes were compared with 18 photoemission values from three groups, mostly of simple oxides on GaN. A change of insulator within one group's values was 0.63 eV off, against 1.03 eV for predicting no change, but among the metal oxides alone it was hardly better than predicting no change. Barriers for electrons failed the same check (1.6 eV off, no better than no change), and oxynitrides, the interface's own dipole and the other properties are unchecked.", "properties": {"barrier for holes": {"bar": "missed, with an error in a change of 0.63 eV, where 0.5 was allowed and predicting no change gives 1.03", "least_change_taken_as_resolved": "0.65 eV"}}, "failed": {"barrier for electrons": "an error in a change of 1.63 eV, against a bar of 0.50 and 1.60 for predicting no change"}}, "known_limit": "Against 12 measured cases on GaN and SiC, ten of this method's conduction edges were within about 0.8 eV, as often high as low. MgO's was about 3 eV too low, and that of an oxide of Al and Ti 1.5 eV too high. So a change in the barrier for electrons between insulators was no better than predicting none.", "caveats": ["By our own rule, a cell is partly crystallised if its cations' strongest Bragg peak is over half a perfect crystal's. Glassy ones have 0.15 to 0.4 of it, and some lie between.", "The hybrid's gaps of these glasses can miss those of real films by about 2 eV either way. Silica's is 9.9 eV against a measured 8.9 (Afanas'ev and Stesmans, 2000), and MgO's barriers on GaN are 2.3 eV for holes and 0.1 for electrons, against a measured 1.2 and 2.8 (Supardan and colleagues, 2019)."], "quench_ps": 13.8, "partly_crystallised": false, "density_g_cm3": 7.09, "optical_permittivity_zz": 4.148, "gap_ev": {"r2scan": 1.908, "hse06": 2.581, "dielectric_dependent_pbe0": 3.232, "dielectric_dependent_pbe0_with_vibrations": 3.035}, "cations": {"Lu": {"anions_around": 5.0, "median_bond_angstrom": 2.206}, "Sr": {"anions_around": 5.474, "median_bond_angstrom": 2.561}}, "largest_force_left_ev_angstrom": 0.037, "structure_from_learned_potential": {"lattice_angstrom": [[12.036, 0.0, 0.0], [0.0, 12.036, 0.0], [0.0, 0.0, 12.036]], "sites_fractional": [["Sr", 0.123, 0.6996, 0.1337], ["Sr", 0.3881, 0.9416, 0.1506], ["O", 0.7148, 0.9108, 0.7558], ["Lu", 0.7151, 0.2819, 0.9382], ["Lu", 0.7232, 0.4227, 0.1821], ["O", 0.0327, 0.3696, 0.3649], ["Sr", 0.9702, 0.4222, 0.0236], ["Lu", 0.1648, 0.9334, 0.9457], ["O", 0.2753, 0.0651, 0.8912], ["O", 0.0717, 0.5299, 0.7902], ["Lu", 0.9454, 0.2468, 0.2649], ["N", 0.0992, 0.2942, 0.8995], ["Sr", 0.6444, 0.5764, 0.4544], ["Lu", 0.9495, 0.6221, 0.7084], ["N", 0.0341, 0.2868, 0.589], ["Sr", 0.689, 0.6194, 0.9796], ["N", 0.6923, 0.6119, 0.1931], ["Sr", 0.4126, 0.3549, 0.6347], ["O", 0.159, 0.6068, 0.3215], ["O", 0.9505, 0.8167, 0.0784], ["Lu", 0.3736, 0.942, 0.7603], ["Lu", 0.3072, 0.558, 0.4081], ["Sr", 0.231, 0.6424, 0.6732], ["N", 0.5448, 0.3175, 0.9542], ["O", 0.5042, 0.0709, 0.7934], ["O", 0.342, 0.3403, 0.824], ["N", 0.5726, 0.3442, 0.2304], ["O", 0.2699, 0.397, 0.3304], ["Lu", 0.2027, 0.4481, 0.8895], ["O", 0.9747, 0.5414, 0.1794], ["Lu", 0.9384, 0.8862, 0.2414], ["N", 0.8523, 0.7774, 0.3471], ["Lu", 0.4565, 0.3761, 0.101], ["O", 0.2797, 0.7191, 0.4868], ["Lu", 0.7794, 0.0612, 0.3873], ["Lu", 0.8522, 0.6128, 0.2766], ["Lu", 0.1792, 0.3395, 0.4876], ["Sr", 0.383, 0.2264, 0.3106], ["Sr", 0.1961, 0.1855, 0.7396], ["Lu", 0.357, 0.7277, 0.9189], ["O", 0.6064, 0.5626, 0.7932], ["O", 0.2699, 0.4751, 0.5585], ["Sr", 0.46, 0.8036, 0.4432], ["Lu", 0.9088, 0.3767, 0.4873], ["Lu", 0.6303, 0.7484, 0.746], ["Lu", 0.6108, 0.9619, 0.9052], ["O", 0.8006, 0.0096, 0.2121], ["O", 0.7688, 0.2988, 0.7718], ["O", 0.8228, 0.0143, 0.5525], ["N", 0.9921, 0.9463, 0.8493], ["N", 0.61, 0.0938, 0.3918], ["O", 0.4702, 0.6015, 0.3687], ["O", 0.9967, 0.0835, 0.3129], ["N", 0.3479, 0.2307, 0.0951], ["N", 0.1072, 0.8573, 0.2901], ["O", 0.3277, 0.5747, 0.8318], ["O", 0.4249, 0.945, 0.5883], ["Lu", 0.5136, 0.6305, 0.1992], ["Lu", 0.7048, 0.4468, 0.7039], ["O", 0.819, 0.2627, 0.1385], ["N", 0.4908, 0.8228, 0.8388], ["Lu", 0.0947, 0.881, 0.7056], ["O", 0.823, 0.6905, 0.8107], ["N", 0.2344, 0.8235, 0.8053], ["N", 0.4676, 0.5572, 0.0353], ["Sr", 0.637, 0.14, 0.1654], ["Sr", 0.639, 0.2939, 0.4182], ["Sr", 0.9679, 0.3528, 0.7594], ["O", 0.5184, 0.0401, 0.0373], ["Sr", 0.6006, 0.0279, 0.6091], ["Sr", 0.6893, 0.8382, 0.1907], ["O", 0.7471, 0.1025, 0.9362], ["O", 0.499, 0.8014, 0.2303], ["O", 0.119, 0.0451, 0.0848], ["O", 0.3076, 0.0356, 0.3282], ["O", 0.1714, 0.5005, 0.0558], ["O", 0.793, 0.4612, 0.3587], ["O", 0.2656, 0.8196, 0.0447], ["Lu", 0.1801, 0.2081, 0.0371], ["Lu", 0.1155, 0.7466, 0.4283], ["O", 0.8352, 0.2309, 0.413], ["N", 0.167, 0.0121, 0.6134], ["Sr", 0.8265, 0.8155, 0.5467], ["N", 0.0278, 0.7411, 0.6014], ["Lu", 0.4706, 0.4755, 0.8749], ["O", 0.0725, 0.2885, 0.1532], ["Lu", 0.15, 0.0199, 0.2571], ["Lu", 0.4311, 0.1705, 0.9351], ["Sr", 0.0093, 0.0974, 0.5177], ["Lu", 0.3042, 0.0455, 0.508], ["N", 0.309, 0.2209, 0.5271], ["O", 0.7714, 0.4395, 0.0013], ["O", 0.6005, 0.4145, 0.5743], ["O", 0.6293, 0.7425, 0.5715], ["Lu", 0.8719, 0.8262, 0.9189], ["Sr", 0.9114, 0.079, 0.0465], ["O", 0.7113, 0.8349, 0.9905], ["Sr", 0.8398, 0.0674, 0.7562], ["Lu", 0.1316, 0.4489, 0.2279], ["O", 0.8542, 0.4957, 0.6228]]}, "structure_after_r2scan": {"lattice_angstrom": [[11.9, 0.423, -0.134], [0.423, 12.097, -0.005], [-0.134, -0.005, 12.024]], "sites_fractional": [["Sr", 0.1493, 0.6997, 0.1322], ["Sr", 0.369, 0.9642, 0.1354], ["O", 0.7205, 0.9091, 0.7514], ["Lu", 0.7237, 0.2766, 0.9459], ["Lu", 0.6787, 0.4302, 0.1563], ["O", 0.0282, 0.3924, 0.3662], ["Sr", 0.9733, 0.4457, 0.0048], ["Lu", 0.1615, 0.9306, 0.942], ["O", 0.2826, 0.0557, 0.8964], ["O", 0.0646, 0.5262, 0.8141], ["Lu", 0.9192, 0.2806, 0.2603], ["N", 0.1128, 0.2936, 0.8991], ["Sr", 0.6548, 0.5847, 0.4514], ["Lu", 0.9501, 0.617, 0.7094], ["N", 0.0391, 0.2955, 0.5905], ["Sr", 0.6915, 0.6403, 0.9806], ["N", 0.687, 0.6225, 0.193], ["Sr", 0.4232, 0.3454, 0.643], ["O", 0.1717, 0.602, 0.3125], ["O", 0.9853, 0.8167, 0.0554], ["Lu", 0.38, 0.9403, 0.7679], ["Lu", 0.3158, 0.5506, 0.4117], ["Sr", 0.2346, 0.6406, 0.6752], ["N", 0.5518, 0.3154, 0.9841], ["O", 0.5056, 0.0744, 0.7969], ["O", 0.3582, 0.3272, 0.8322], ["N", 0.5368, 0.3697, 0.2385], ["O", 0.2728, 0.3872, 0.3348], ["Lu", 0.2165, 0.4374, 0.8918], ["O", 0.9921, 0.5618, 0.1557], ["Lu", 0.9264, 0.8326, 0.2274], ["N", 0.8964, 0.7206, 0.3641], ["Lu", 0.4087, 0.3874, 0.1127], ["O", 0.2692, 0.707, 0.4901], ["Lu", 0.7826, 0.0747, 0.3776], ["Lu", 0.8575, 0.5845, 0.2631], ["Lu", 0.1848, 0.3419, 0.4911], ["Sr", 0.3887, 0.2111, 0.325], ["Sr", 0.1999, 0.1785, 0.7403], ["Lu", 0.3705, 0.7238, 0.9178], ["O", 0.6094, 0.5657, 0.7985], ["O", 0.2755, 0.4696, 0.564], ["Sr", 0.434, 0.8031, 0.4394], ["Lu", 0.9111, 0.3832, 0.4926], ["Lu", 0.641, 0.75, 0.7404], ["Lu", 0.6219, 0.9655, 0.9049], ["O", 0.8097, 0.9737, 0.2296], ["O", 0.771, 0.2958, 0.7742], ["O", 0.8177, 0.0134, 0.5399], ["N", 0.9966, 0.9481, 0.8378], ["N", 0.6071, 0.115, 0.3758], ["O", 0.4724, 0.6101, 0.3745], ["O", 0.9809, 0.1157, 0.3023], ["N", 0.3519, 0.2161, 0.1002], ["N", 0.0876, 0.8526, 0.2938], ["O", 0.3343, 0.5643, 0.8367], ["O", 0.425, 0.9439, 0.5919], ["Lu", 0.5064, 0.6421, 0.2031], ["Lu", 0.7058, 0.4478, 0.7059], ["O", 0.7877, 0.2532, 0.135], ["N", 0.5057, 0.8203, 0.8473], ["Lu", 0.0984, 0.8811, 0.6977], ["O", 0.8229, 0.6899, 0.8096], ["N", 0.2448, 0.8232, 0.8014], ["N", 0.4783, 0.5675, 0.0373], ["Sr", 0.6025, 0.166, 0.1604], ["Sr", 0.6385, 0.3128, 0.4106], ["Sr", 0.9692, 0.3488, 0.7649], ["O", 0.5383, 0.016, 0.054], ["Sr", 0.5962, 0.0287, 0.5978], ["Sr", 0.6509, 0.87, 0.1771], ["O", 0.7526, 0.0968, 0.9332], ["O", 0.4753, 0.812, 0.2347], ["O", 0.1226, 0.0439, 0.0883], ["O", 0.2869, 0.0346, 0.332], ["O", 0.2233, 0.4659, 0.0694], ["O", 0.7923, 0.4313, 0.3182], ["O", 0.2745, 0.816, 0.0402], ["Lu", 0.1742, 0.2094, 0.0481], ["Lu", 0.0923, 0.7285, 0.4236], ["O", 0.837, 0.2398, 0.4292], ["N", 0.1564, 0.0178, 0.61], ["Sr", 0.83, 0.8147, 0.5395], ["N", 0.0286, 0.7345, 0.6108], ["Lu", 0.4896, 0.4745, 0.8893], ["O", 0.0517, 0.3056, 0.1475], ["Lu", 0.1256, 0.0151, 0.2628], ["Lu", 0.4294, 0.1831, 0.931], ["Sr", 0.9989, 0.1115, 0.5125], ["Lu", 0.2949, 0.0441, 0.5117], ["N", 0.3145, 0.2158, 0.5379], ["O", 0.7722, 0.4435, 0.9921], ["O", 0.6005, 0.4221, 0.5743], ["O", 0.6352, 0.7462, 0.5651], ["Lu", 0.8859, 0.8278, 0.9062], ["Sr", 0.9009, 0.0625, 0.0706], ["O", 0.7365, 0.8441, 0.9975], ["Sr", 0.8383, 0.0682, 0.7524], ["Lu", 0.1337, 0.4464, 0.2301], ["O", 0.8473, 0.5014, 0.6215]]}, "run_times": ["r²SCAN and HSE06 on the channel's crystal in our DFT code (4 atoms): 11 s on 16 vCPUs (Intel Xeon).", "melt, quench and vibrations of the glass with PET-MAD, 6 runs (100 atoms): 1,639 to 1,878 s each on 4 vCPUs (AMD EPYC).", "r²SCAN relaxation of the glass in our DFT code, 6 runs (100 atoms): 464 to 709 s each on 16 vCPUs (AMD EPYC, Intel Xeon).", "levels of the glass in our DFT code, once with HSE06 and twice with dielectric-dependent PBE0, 6 runs (100 atoms): 553 to 1,160 s each on 16 vCPUs (AMD EPYC, Intel Xeon).", "melt and quench of the insulator on the channel with PET-MAD, 10 runs (282 atoms): 758 to 1,729 s each on 16 vCPUs (AMD EPYC, Intel Xeon).", "r²SCAN relaxation of the stack in our DFT code, 10 runs (372 atoms): 607 to 1,514 s each on 16 vCPUs (AMD EPYC, Intel Xeon)."]}